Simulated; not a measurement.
{"formula": "Sr2MgNi16", "space_group": "R3m", "property": "electric field gradients and quadrupole couplings", "method": {"name": "r²SCAN", "program": "our DFT code", "known_error": "In our tests on 74 crystals, none a known magnet or with a U, 83 quadrupole couplings lay typically 10% from the measured ones, but small ones can be far off, and in four salts with nearly degenerate d orbitals Fe's Mössbauer splittings were mostly 1.6 to 3 times too large."}, "notes": ["The gradients are for atoms at rest. Vzz is the tensor's principal value of largest size. A coupling is the size of eQVzz/h, for the isotope's tabulated quadrupole moment Q (Stone, IAEA, INDC(NDS)-0833, 2021). A site's number counts its element's sites in the structure's order.", "The gradients are those of the magnetic state, whose order, uneven filling of the orbitals or slight distortion can give a site a gradient or an asymmetry that the structure's symmetry forbids. Where it makes a site's atoms differ, the largest is given. An NQR line leaves out the hyperfine field of that order, which would split it.", "The remaining notes are on the crystal's structure and ground state.", "r²SCAN can give a metal moments that are too large, or that the real one lacks, and can choose the wrong order."], "caution": "Some of these results are doubtful; see the notes after them.", "structure": {"cell": {"a": 8.435, "c": 12.096}, "sites": [["Sr", "3a", 0, 0, 0], ["Sr", "3a", 0, 0, 0.305], ["Mg", "3a", 0, 0, 0.559], ["Ni", "3a", 0, 0, 0.7557], ["Ni", "9b", 0.1621, 0.8379, 0.8323], ["Ni", "9b", 0.1688, 0.8312, 0.1448], ["Ni", "9b", 0.1699, 0.8301, 0.4884], ["Ni", "18c", 0.0446, 0.3783, 0.3224]], "relaxed_in": "r²SCAN", "starting_structure": "a calculated one from the Alexandria database"}, "values": {"sites": {"Sr1": {"Vzz_1e21_V_per_m2": 3.83, "asymmetry": 0.0, "isotope": "87Sr", "quadrupole_coupling_size_MHz": 28.2, "highest_NQR_line_MHz": 4.7}, "Sr2": {"Vzz_1e21_V_per_m2": 6.11, "asymmetry": 0.0, "isotope": "87Sr", "quadrupole_coupling_size_MHz": 45.1, "highest_NQR_line_MHz": 7.51}, "Mg": {"Vzz_1e21_V_per_m2": 1.21, "asymmetry": 0.0, "Vzz_axis": "along c (towards a neighbouring Ni)", "isotope": "25Mg", "quadrupole_coupling_size_MHz": 5.82, "highest_NQR_line_MHz": 1.75}, "Ni1": {"Vzz_1e21_V_per_m2": 1.34, "asymmetry": 0.0, "isotope": "61Ni", "quadrupole_coupling_size_MHz": 5.23, "highest_NQR_line_MHz": 2.62}, "Ni2": {"Vzz_1e21_V_per_m2": 1.32, "asymmetry": 0.37, "isotope": "61Ni", "quadrupole_coupling_size_MHz": 5.17, "highest_NQR_line_MHz": 2.65}, "Ni3": {"Vzz_1e21_V_per_m2": -1.37, "asymmetry": 0.55, "isotope": "61Ni", "quadrupole_coupling_size_MHz": 5.37, "highest_NQR_line_MHz": 2.81}, "Ni4": {"Vzz_1e21_V_per_m2": -0.31, "asymmetry": 0.45, "isotope": "61Ni", "quadrupole_coupling_size_MHz": 1.23, "highest_NQR_line_MHz": 0.636}, "Ni5": {"Vzz_1e21_V_per_m2": -1.32, "asymmetry": 0.87, "isotope": "61Ni", "quadrupole_coupling_size_MHz": 5.19, "highest_NQR_line_MHz": 2.9}}}, "ground_state": {"method": "r²SCAN", "program": "our DFT code", "energy_above_hull_meV_per_atom": 41, "magnetic_order": "ferromagnetic"}, "notes_on_the_results": {"notes": ["The gradient at Ni1, Ni2, Ni3, Ni4 and Ni5 is less sure than the known error says. In our repeats of gradients over 0.3 × 10²¹ V/m² that passed our other checks, our DFT code's and VASP's sizes differed by over a quarter at 17 of 48 sites of Ni and 12 of 44 of Ir, against 4% of all others.", "At Sr1, Sr2, Ni1, Ni2, Ni3, Ni4 and Ni5, a coarser mesh of k-points may change the gradient by up to a quarter, or by 0.04 × 10²¹ V/m² where it is small.", "Where the asymmetry is near 1, Vzz's sign and axis say little."]}, "run_times": {"this_property": ["Our DFT code, r²SCAN single point with electric field gradients, 2 runs (19 atoms, spin-polarised): 3.4 min (400 k-points) and 6.2 min (864 k-points) on 16 vCPUs (Intel Xeon)."]}}